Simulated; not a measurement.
{"material": "amorphous B₆₃Ca₃₇ oxynitride with 24% N", "nominal_atomic_percent": {"B": 28.98, "Ca": 17.02, "N": 12.96, "O": 41.04}, "how_its_cells_were_made": "The learned potential PET-MAD-S 1.6 cooled 6 melts of about 100 atoms (starting temperature 2500 to 3100 K) at 68 to 86 K/ps, with its pressure corrected to DFT's, to 45% of their starting temperature, and then to 300 K in a few ps. VASP, in r²SCAN+rVV10 without spin, then relaxed each glass's atoms and volume at 0 K. Springs kept the hot anions from pairing. So fast a quench leaves more disorder than a real glass has, and the composition may really crystallise or unmix.", "caution": "Some of these results are doubtful; see the notes after them.", "cell": "Number 5 of 6. One cell's values scatter about the glass's.", "atoms_in_the_cell": {"B": 29, "Ca": 17, "N": 13, "O": 41}, "structure": {"method": "A learned potential's quench, last relaxed in r²SCAN+rVV10 by our DFT code.", "cubic_cell_side_angstrom": 10.475, "positions_angstrom": {"B": [[4.85, 2.54, 5.36], [5.27, 4.85, 9.59], [5.22, 1.4, 7.69], [9.22, 3.59, 10.15], [9.56, 2.16, 5.46], [4.92, 7.59, 8.63], [6.79, 3.34, 3.96], [3.32, 5.35, 0.69], [9.61, 1.16, 7.65], [9.27, 9.84, 9.36], [8.12, 9.79, 6.95], [3.26, 6.54, 4.58], [1.41, 6.64, 6.11], [9.2, 8.1, 3.07], [0.75, 0.77, 9.29], [6.23, 8.06, 6.55], [3.37, 3.57, 9.27], [8.71, 7.95, 0.51], [6.74, 9.82, 2.04], [0.81, 8.69, 7.03], [9.06, 10.4, 4.55], [2.25, 1.29, 3.23], [0.07, 1.96, 3.97], [3.14, 7.32, 2.21], [9.83, 6.63, 7.15], [3.6, 0.94, 9.46], [8.39, 3.59, 2.03], [6.8, 8.26, 3.98], [0.47, 7.46, 9.16]], "Ca": [[1.33, 8.75, 4.06], [4.33, 10.44, 2.23], [9.12, 5.55, 4.49], [9.24, 0.43, 1.63], [1.69, 2.56, 0.74], [2.15, 1.65, 6.57], [7.21, 3.37, 7.24], [3.52, 4.08, 3.35], [6.15, 6.79, 1.28], [6.39, 9.86, 9.5], [0.18, 5.75, 1.36], [3.65, 9.12, 6.85], [2.46, 8.95, 10.36], [7.66, 6.27, 8.95], [0.32, 4.01, 7.96], [6.19, 2.47, 0.26], [3.83, 5.28, 7.03]], "N": [[3.83, 4.85, 9.87], [8.57, 8.67, 9.77], [0.36, 1.57, 8.15], [9.22, 1.33, 4.27], [3.99, 0.77, 7.98], [0.32, 2.79, 5.09], [6.87, 0.38, 1.25], [0.25, 7.49, 6.34], [6.17, 8.9, 2.86], [8.91, 10.41, 7.98], [5.3, 7.32, 7.25], [10.31, 0.06, 10.12], [3.84, 6.56, 1.27]], "O": [[8.58, 3.86, 9.0], [6.13, 8.2, 5.17], [1.46, 5.35, 6.36], [8.91, 8.63, 1.73], [8.34, 9.95, 5.61], [4.25, 5.71, 4.76], [8.82, 5.88, 6.73], [2.88, 8.67, 2.17], [7.13, 3.32, 2.59], [0.91, 7.28, 10.39], [8.01, 7.59, 3.82], [10.15, 6.5, 8.51], [3.81, 2.43, 9.94], [0.05, 3.87, 10.34], [8.96, 2.02, 6.68], [4.27, 0.11, 10.42], [2.35, 4.6, 1.37], [5.56, 1.86, 6.34], [10.25, 7.19, 3.17], [0.85, 1.59, 2.87], [6.25, 1.63, 8.57], [2.56, 6.71, 3.4], [6.18, 4.85, 0.13], [5.83, 7.59, 9.67], [2.62, 7.28, 5.63], [9.35, 4.29, 2.59], [0.91, 8.56, 8.41], [2.09, 0.74, 9.75], [2.54, 0.35, 4.12], [9.64, 9.5, 3.69], [3.14, 1.95, 2.45], [7.5, 3.9, 4.93], [8.49, 2.97, 0.76], [3.62, 3.03, 5.48], [3.62, 7.98, 8.75], [1.42, 9.66, 6.36], [5.52, 2.78, 4.14], [7.06, 8.97, 7.28], [5.68, 4.67, 8.29], [2.58, 3.53, 8.19], [8.46, 6.6, 0.61]]}}, "density": {"method": "The volume that VASP's r²SCAN+rVV10 gave after the learned potential's quench.", "known_error": "It was 4% from the measured density (root mean square) in 45 oxide glasses and dense films.", "g_per_cm3": 2.65}, "thermal_conductivity": {"method": "Calculated by the harmonic theory of Allen and Feldman, in r²SCAN+rVV10 without spin, by our plane-wave PAW DFT code. That relaxed the cell's atoms again at its volume, to 0.003 eV/Å, and found its force constants by perturbation theory, at 500 eV and Γ. They were interpolated to 4×4×4 wavevectors, with the long-ranged forces of the Born charges. A mode's diffusivity sums its couplings to the others by the heat flux, and we gave that sum's delta function a Gaussian's standard deviation of 1.6 meV, which is four spacings of the lower half of the modes. The modes have Bose–Einstein statistics, and the structure is frozen at every temperature. Anharmonicity, the long free paths of sound waves, any electrons' heat and a film's interfaces are left out.", "known_error": "It usually reads low, and it failed its check on films. For about 55 bulk oxide glasses at room temperature, it gave a median 0.8 of the measured value, and 0.65 to 1.1 for eight in ten. About a quarter of those were measured as diffusivities, which we multiplied by our own heat capacities. For 19 oxide and nitride films the median was 0.8 too, but that range was 0.5 to 1.6, and it predicted the changes between one laboratory's films no better than assuming none. In–Zn and In–Ga–Zn oxides read 0.45 to 0.75, and no oxide of Hf or Zr could be checked. Other temperatures are nearly unchecked, and the cold values can be much lower still, as Si₃N₄'s was at 100 K.", "cautions": ["Some of these results are doubtful; see the notes after them."], "at_300_k_w_per_m_k": 0.75, "along_x_y_and_z_at_300_k_w_per_m_k": [0.678, 0.695, 0.877], "by_temperature_w_per_m_k": {"100 K": 0.431, "150 K": 0.57, "200 K": 0.653, "250 K": 0.709, "300 K": 0.75, "400 K": 0.808, "500 K": 0.847, "600 K": 0.874}, "notes_on_the_results": {"cautions": ["In this cell, some interpolated modes away from Γ are imaginary, and are left out."]}}, "dielectric_response": {"method": "Perturbation theory in r²SCAN+rVV10 by our DFT code, on a shifted 2×2×2 mesh, with the ions' part from the harmonic modes at Γ. One soft mode can dominate that part in a cell.", "known_error": "These weren't themselves checked against measurements. In 356 oxide cells both constants were a median 2% above those of a method in VASP, whose static constant erred by about 25% against measured oxides. That one was 1.6 to 1.8 times too high for five of nine films with much La or Zr, and only 0.4 to 0.6 of the four highest measured constants, those of Nb₂O₅, SrTa₂O₆, LaLuO₃ and a bismuth borate.", "electronic_dielectric_constant": 3.02, "static_dielectric_constant": 9.8, "mean_born_charges_e": {"B": 2.03, "Ca": 2.39, "N": -1.99, "O": -1.8}}, "notes_on_the_results": {"caution": ["In this cell, as last relaxed in r²SCAN+rVV10 by our DFT code, boron has only two neighbours within 2 Å at 1 of 29 sites. The learned potential's fast quench often leaves such atoms, which a real glass needn't have. In r²SCAN+rVV10, cells with them typically have a harmonic mode at 1,800 to 2,100 cm⁻¹, which cells without them lack."]}, "run_times": ["r²SCAN+rVV10 relaxation, perturbation theory with a field and Allen–Feldman sums in our DFT code (100 atoms): 352 s on 16 vCPUs (AMD EPYC)."]}